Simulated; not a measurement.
{"formula": "Pr4As3", "space_group": "I-43d", "property": "optical response and colour of a metal", "method": {"name": "r²SCAN+rVV10", "program": "our DFT code", "known_error": "In our tests on 21 metals, its reflectance near 633 nm missed the measured one by 4 percentage points in the median, but by 19 to 28 in copper, TiN and AuAl₂, and in an earlier test by 38 in VN."}, "notes": ["The spectrum is that of independent particles, without local fields or spin–orbit coupling. The free electrons' damping isn't calculated, but taken as 0.1 eV. The transitions between bands are smeared by 0.1 eV, and their lifetimes, which would smooth peaks and dips, are left out.", "A reflectance is a flat surface's at normal incidence, and the colour is that of its mirror reflection in daylight. They and ε are means over polarisations. The film is free-standing and has that mean ε, and the sunlight is AM1.5G. The sphere is far smaller than the wavelength, and a value for a range is a mean over photon energy. The dip is the lowest clear local minimum from 390 to 750 nm, and its place is only rough.", "The 4f electrons of Pr are held in the core, so every transition from or to them is missing.", "The lowest plasmon is taken as the first energy at which ε₁ rises through zero with an ε₂ under 2, or under 5 if that zero is sharp. The strongest peak of energy loss can lie far higher. Over 8 eV ε₁ often grazes zero, so the plasmon can be many eV wide, and another zero could have counted. Its energy hasn't been tested against measurement.", "The remaining notes are on the crystal's structure and ground state.", "Pr is calculated as trivalent, with its 4f electrons held in the core, so their moment and levels are left out. Its PAW file is pslibrary's, regenerated with an added f projector that was set by agreement with VASP."], "structure": {"cell": {"a": 9.065}, "sites": [["Pr", "16c", 0.0665, 0.0665, 0.0665], ["As", "12a", 0.375, 0, 0.25]], "relaxed_in": "r²SCAN+rVV10", "starting_structure": "a calculated one from the Materials Project"}, "values": {"unscreened_plasma_energy_of_free_electrons_eV": 2.45, "lowest_plasmon_eV": 14.85, "interband_onset_eV": null, "reflectance_percent": {"450 nm": 34, "550 nm": 37, "633 nm": 37, "650 nm": 37}, "permittivity_at_633_nm": {"ε1": 4.1, "ε2": 10}, "dip_in_reflectance": {"wavelength_nm": 470, "reflectance_percent": 33}, "interband_ε2": {"0.5 eV": 61, "0.75 eV": 15, "1 eV": 11, "1.25 eV": 16, "1.5 eV": 15, "2 eV": 10, "3 eV": 9.8, "5 eV": 9.8}, "colour_CIELAB": {"L*": 67, "a*": 0, "b*": 3, "C*": 3}, "sunlight_absorbed_by_an_opaque_piece_percent": 56, "daylight_through_a_10_nm_film_percent": 41, "absorption_of_a_small_sphere_in_water_um2_per_um3": {"400 to 700 nm": 15, "700 to 1350 nm": 9.0}, "mean_interband_ε2_from_800_to_2500_nm": 18}, "ground_state": {"method": "r²SCAN+rVV10", "program": "our DFT code", "energy_above_hull_meV_per_atom": 33, "magnetic_order_without_4f_moments": "none"}, "notes_on_the_results": {"notes": ["The mean ε₁ first rises through zero at 0.98 eV, but with an ε₂ of 11 that is too damped to count as a plasmon. The lowest zero that is sharp, or has little loss, is the plasmon at 14.85 eV.", "Up to 8 eV, the mean ε₂ of the transitions between bands has local peaks of 16 at 1.3 eV and 14 at 4.2 eV. It is already over 1 at 0.3 eV, the lowest energy that is looked at, so no onset is given. A clear window, in which it stays under 1 just above the plasmon, is looked for only where the plasmon lies under 5 eV.", "Between 0.5 and 5 eV, a small sphere of it in water absorbs with its most prominent peak at 0.93 eV, where its cross-section for each volume is 9.9 μm² per μm³ and ε is −3.5 + 10i. By 5 eV that cross-section has risen further, to 50. The sphere's plasmon needs ε₁ near −3.5 and a small ε₂."]}, "run_times": {"this_property": ["Our DFT code, r²SCAN+rVV10 single point with independent-particle optics (14 atoms, 6×6×6 k-mesh, 142 empty bands): 22 min on 4 vCPUs (AMD EPYC)."]}}